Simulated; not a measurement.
{"formula": "AgZn2Al", "space_group": "R-3m", "property": "relaxed structure and formation energy", "method": {"name": "r²SCAN", "program": "dft", "known_error": "On alloys and other crystals with few anions or none in our tests, it missed measured formation enthalpies by 0.05 eV per atom and volumes by 1.5% on average. Its competing phases and elements may have used any of our builds. Put on one zero, their energies agreed within 0.13 meV per atom in nine of ten, but about one magnetic run in fifty ended in another state."}, "notes": ["A learned potential took the relaxation's first steps, and DFT finished it. No distortion of lower symmetry was looked for, except any that an order of spins or orbitals brings, so the crystal may be unstable against one.", "The hull is built from a list of measured and predicted phases of these elements, in the same method. Most of those were relaxed by a learned potential and then loosely by DFT, which in a few left the potential's cell as it was.", "In our tests the cohesive energies of 22 transition metals missed by 0.4 eV per atom on average, and a compound carries its elements' errors in proportion.", "The states at the Fermi level are averaged over about 0.1 eV.", "The formation energy is relative to fcc Ag, hcp Zn and fcc Al.", "Our list of phases has no other structure of this formula, so none was compared."], "values": {"formation_energy_eV_per_atom": 0.002, "energy_above_hull_meV_per_atom": 38, "cohesive_energy_eV_per_atom": 2.35, "band_gap_eV": 0.0, "states_at_fermi_level_per_eV_per_atom": 0.26, "unenhanced_sommerfeld_coefficient_mJ_per_K2_per_mol_of_atoms": 0.61, "density_g_per_cm3": 7.12, "volume_Å3_per_atom": 15.49, "magnetic_order": "none", "dimensions_of_bonding": 3, "is_polar": false, "nearest_neighbours_Å": {"Zn–Al": 2.71, "Ag–Zn": 2.74}, "neighbours": {"Ag": "6 Zn at 2.74 Å and 6 Ag at 2.87 Å [cuboctahedron]", "Zn": "3 Al at 2.71 Å, 3 Ag at 2.74 Å and 6 Zn at 2.87 Å [cuboctahedron]", "Al": "6 Zn at 2.71 Å and 6 Al at 2.87 Å [cuboctahedron]"}, "lowest_mixture_of_other_formulas": [{"formula": "AgZn2", "space_group": "Fd-3m", "share_of_atoms": 0.75, "formation_energy_eV_per_atom": -0.048, "structure_is_by_analogy": true}, {"formula": "Al", "share_of_atoms": 0.25}], "energy_above_that_mixture_meV_per_atom": 38}, "structure": {"cell": {"a": 2.874, "c": 25.985}, "sites": [["Ag", "3a", 0, 0, 0], ["Zn", "6c", 0, 0, 0.2492], ["Al", "3b", 0, 0, 0.5]], "relaxed_in": "r²SCAN", "before_relaxation": {"source": "a calculated one from the Alexandria database", "space_group": "R-3m", "cell": {"a": 2.896, "c": 26.721}, "sites": [["Ag", "3a", 0, 0, 0], ["Zn", "6c", 0, 0, 0.2499], ["Al", "3b", 0, 0, 0.5]]}}, "notes_on_the_results": {"notes": ["The relaxed crystal is itself among the listed phases, one from Alexandria.", "No lower state came from starting with parallel spins."]}, "run_times": {"relaxation_and_ground_state": ["The learned potential PET-MAD, first guess at the structure, which DFT may not use (4 atoms): 10 s on 4 vCPUs (Intel Xeon).", "r²SCAN single point, 4 runs (4 atoms): from 5 s (675 k-points, light settings) to 8 s (675 k-points, spin-polarised, light settings) on 4 vCPUs (AMD EPYC), summing to 26 s.", "r²SCAN relaxation (4 atoms, 784 k-points, 5 steps): 11 s on 4 vCPUs (AMD EPYC).", "r²SCAN relaxation (4 atoms, 3,456 k-points, 5 steps): 11 s on 16 vCPUs (AMD EPYC).", "r²SCAN single point with band energies (4 atoms, 784 k-points, bands at 338 k-points): 10 s on 4 vCPUs (AMD EPYC).", "Together these used 6.7 vCPU-minutes."]}}